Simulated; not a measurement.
{"formula": "Ca2PdCu3Ga4", "space_group": "P-4m2", "property": "Bader charges", "method": {"name": "r²SCAN, with Bader's analysis of the density", "program": "our DFT code", "known_error": "In our tests on over 100 crystals, our DFT code's and VASP's mean charges of an element differed by 0.01 e in the median, and by about 0.3 e at most, in perchlorates, where our DFT code's match a calculation with all the electrons."}, "notes": ["Sites are numbered by element in the order of the structure's list, and are given only where an element's atoms differ by 0.05 e or more.", "A Bader charge is not an oxidation state: in a salt it's usually smaller, and in an alloy it also counts how the atoms share the space.", "Our own script averages the atoms' charges, and gives any maximum of the density on a bond between two like atoms of a non-metal or metalloid to those atoms.", "Electrons between the atoms, as in an electride, count as an atom's unless the density has a maximum there."], "values": {"mean_charges_e": {"Ca": 1.41, "Pd": -0.83, "Cu": -0.52, "Ga": -0.11}, "charges_of_unlike_sites_e": {"Cu1": -0.28, "Cu2": -0.65}, "mean_basin_volumes_Å3": {"Ca": 13.8, "Pd": 21.8, "Cu": 17.8, "Ga": 18.6}}, "structure": {"cell": {"a": 4.12, "c": 10.426}, "sites": [["Ca", "2g", 0, 0.5, 0.2546], ["Pd", "1a", 0, 0, 0], ["Cu", "1b", 0.5, 0.5, 0], ["Cu", "2g", 0, 0.5, 0.6336], ["Ga", "1c", 0.5, 0.5, 0.5], ["Ga", "1d", 0, 0, 0.5], ["Ga", "2g", 0, 0.5, 0.8672]], "relaxed_in": "r²SCAN", "starting_structure": "a calculated one from the Alexandria database"}, "ground_state": {"method": "r²SCAN", "program": "our DFT code", "energy_above_hull_meV_per_atom": 25, "magnetic_order": "none"}, "run_times": {"this_property": ["Our DFT code, r²SCAN single point with Bader charges (10 atoms, 486 k-points): 44 s on 4 vCPUs (AMD EPYC)."]}}